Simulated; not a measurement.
{"formula": "Y2Ir3AlSi4", "space_group": "P-4m2", "property": "relaxed structure and formation energy", "method": {"name": "r²SCAN", "program": "dft", "known_error": "On alloys and other crystals with few anions or none in our tests, it missed measured formation enthalpies by 0.05 eV per atom and volumes by 1.5% on average. Its competing phases and elements may have used any of our builds. Put on one zero, their energies agreed within 0.13 meV per atom in nine of ten, but about one magnetic run in fifty ended in another state."}, "notes": ["A learned potential took the relaxation's first steps, and DFT finished it. No distortion of lower symmetry was looked for, except any that an order of spins or orbitals brings, so the crystal may be unstable against one.", "The values with spin–orbit coupling rest on a further run, with no atom moved. All the others leave it out.", "The hull is built from a list of measured and predicted phases of these elements, in the same method. Most of those were relaxed by a learned potential and then loosely by DFT, which in a few left the potential's cell as it was.", "In our tests the cohesive energies of 22 transition metals missed by 0.4 eV per atom on average, and a compound carries its elements' errors in proportion.", "The states at the Fermi level are averaged over about 0.1 eV.", "A label such as Ir1 counts that element's sites, in the structure's order.", "The formation energy is relative to hcp Y (ferromagnetic in r²SCAN, unlike the real metal; the moments lower that metal by about 40 meV per Y atom), fcc Ir, fcc Al and diamond Si.", "Our list of phases has no other structure of this formula, so none was compared."], "structure": {"cell": {"a": 4.051, "c": 10.249}, "sites": [["Y", "2g", 0, 0.5, 0.2554], ["Ir", "1a", 0, 0, 0], ["Ir", "2g", 0, 0.5, 0.6248], ["Al", "1b", 0.5, 0.5, 0], ["Si", "1c", 0.5, 0.5, 0.5], ["Si", "1d", 0, 0, 0.5], ["Si", "2g", 0, 0.5, 0.8552]], "relaxed_in": "r²SCAN", "before_relaxation": {"source": "a calculated one from the Alexandria database", "space_group": "P-4m2", "cell": {"a": 4.076, "c": 10.283}, "sites": [["Y", "2g", 0, 0.5, 0.2559], ["Ir", "1a", 0, 0, 0], ["Ir", "2g", 0, 0.5, 0.6247], ["Al", "1b", 0.5, 0.5, 0], ["Si", "1c", 0.5, 0.5, 0.5], ["Si", "1d", 0, 0, 0.5], ["Si", "2g", 0, 0.5, 0.8551]]}}, "values": {"formation_energy_eV_per_atom": -0.994, "energy_above_hull_meV_per_atom": 62, "cohesive_energy_eV_per_atom": 6.18, "band_gap_eV": 0.0, "states_at_fermi_level_per_eV_per_atom": 0.45, "unenhanced_sommerfeld_coefficient_mJ_per_K2_per_mol_of_atoms": 1.05, "density_g_per_cm3": 8.82, "volume_Å3_per_atom": 16.82, "magnetic_order": "none", "formation_energy_with_spin_orbit_eV_per_atom": -0.988, "band_gap_with_spin_orbit_eV": 0.0, "states_at_fermi_level_with_spin_orbit_per_eV_per_atom": 0.46, "dimensions_of_bonding": 3, "is_polar": false, "nearest_neighbours_Å": {"Ir–Si": 2.36, "Al–Si": 2.51, "Y–Si": 3.08}, "neighbours": {"Y": "8 Si (4 at 3.08 and 4 at 3.22 Å), 6 Ir (4 at 3.12 and 2 at 3.31 Å) and 2 Al at 3.31 Å", "Ir1": "4 Si at 2.51 Å, 4 Al at 2.86 Å and 4 Y at 3.31 Å", "Ir2": "5 Si (1 at 2.36 and 4 at 2.40 Å) and 4 Y at 3.12 Å", "Al": "4 Si at 2.51 Å, 4 Ir at 2.86 Å and 4 Y at 3.31 Å", "Si1 and Si2": "4 Ir at 2.40 Å, 4 Si at 2.86 Å and 4 Y at 3.22 Å", "Si3": "3 Ir (1 at 2.36 and 2 at 2.51 Å), 2 Al at 2.51 Å and 4 Y at 3.08 Å"}, "shortest_distances_of_other_pairs_Å": {"Ir–Ir": 3.84}, "lowest_mixture_of_other_formulas": [{"formula": "Y2Ir3Si5", "space_group": "Ibam", "share_of_atoms": 0.556, "formation_energy_eV_per_atom": -1.048, "structure_is_from": "the Materials Project"}, {"formula": "YIr2Si2", "space_group": "I4/mmm", "share_of_atoms": 0.222, "formation_energy_eV_per_atom": -1.175, "structure_is_from": "the Materials Project"}, {"formula": "Y2Ir3Al9", "space_group": "Cmcm", "share_of_atoms": 0.156, "formation_energy_eV_per_atom": -0.941, "structure_is_from": "the Materials Project"}, {"formula": "Y2IrSi3", "space_group": "P6_3/mmc", "share_of_atoms": 0.067, "formation_energy_eV_per_atom": -1.006, "structure_is_by_analogy": true}], "energy_above_that_mixture_meV_per_atom": 62}, "notes_on_the_results": {"notes": ["No lower state came from starting with parallel or opposed spins."]}, "run_times": {"relaxation_and_ground_state": ["The learned potential PET-MAD, first guess at the structure, which DFT may not use (10 atoms): 13 s on 4 vCPUs (AMD EPYC).", "r²SCAN single point, 10 runs: from 9 s (10 atoms, 196 k-points, light settings) to 36 s (20 atoms, 98 k-points, spin-polarised, light settings) on 4 vCPUs (AMD EPYC), summing to 3.0 min.", "r²SCAN single point (20 atoms, 128 k-points, spin-polarised, light settings): 24 s on 16 vCPUs (AMD EPYC).", "r²SCAN relaxation (10 atoms, 256 k-points, 6 steps): 13 s on 16 vCPUs (AMD EPYC).", "r²SCAN single point with band energies (10 atoms, 256 k-points, bands at 148 k-points): 8 s on 16 vCPUs (AMD EPYC).", "r²SCAN single point with density of states (10 atoms, 147 k-points, 1,176-point k-mesh for the density of states): 16 s on 4 vCPUs (AMD EPYC).", "r²SCAN+SOC single point with density of states (10 atoms, 147 k-points, 1,176-point k-mesh for the density of states): 23 s on 16 vCPUs (AMD EPYC).", "Together these used 32 vCPU-minutes."]}}